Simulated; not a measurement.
{"formula": "SrCaCuO3", "space_group": "Imm2", "property": "Bader charges", "method": {"name": "r²SCAN+U (U = 3 eV on Cu), with Bader's analysis of the density", "program": "our DFT code", "known_error": "In our tests on over 100 crystals, our DFT code's and VASP's mean charges of an element differed by 0.01 e in the median, and by about 0.3 e at most, in perchlorates, where our DFT code's match a calculation with all the electrons."}, "notes": ["Sites are numbered by element in the order of the structure's list, and are given only where an element's atoms differ by 0.05 e or more.", "A Bader charge is not an oxidation state: in a salt it's usually smaller, and in an alloy it also counts how the atoms share the space.", "Our own script averages the atoms' charges, and gives any maximum of the density on a bond between two like atoms of a non-metal or metalloid to those atoms.", "The remaining notes are on the crystal's structure and ground state.", "In our tests on ten oxides and oxychlorides of divalent Cu, the gap in r²SCAN with a U missed measured ones by 0.4 eV on average, and was from 1.0 too narrow to 0.4 too wide.", "r²SCAN+U can choose the wrong magnetic order, or give one to a crystal that really has none."], "values": {"mean_charges_e": {"Sr": 1.55, "Ca": 1.57, "Cu": 0.95, "O": -1.36}, "charges_of_unlike_sites_e": {"O1": -1.4, "O2": -1.38, "O3": -1.3}, "mean_basin_volumes_Å3": {"Sr": 15.4, "Ca": 12.1, "Cu": 11.7, "O": 13.9}}, "structure": {"cell": {"a": 3.377, "b": 3.858, "c": 12.429}, "sites": [["Sr", "2a", 0, 0, 0], ["Ca", "2a", 0, 0, 0.2969], ["Cu", "2a", 0, 0, 0.6496], ["O", "2a", 0, 0, 0.4889], ["O", "2a", 0, 0, 0.805], ["O", "2b", 0, 0.5, 0.6554]], "relaxed_in": "r²SCAN+U (U = 3 eV on Cu)", "starting_structure": "a calculated one from the Materials Project"}, "ground_state": {"method": "r²SCAN+U", "program": "our DFT code", "energy_above_hull_meV_per_atom": 21, "magnetic_order": "antiferromagnetic"}, "run_times": {"this_property": ["Our DFT code, r²SCAN+U single point with Bader charges (12 atoms, 256 k-points, spin-polarised): 31 s on 16 vCPUs (AMD EPYC)."]}}